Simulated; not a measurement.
{"formula": "Fe5Ga", "space_group": "Cmmm", "property": "pair of antisites", "of": {"defect": "Fe and Ga on each other's sites", "charge": 0}, "method": {"name": "r²SCAN supercell, relaxed in a fixed cell", "program": "dft", "known_error": "It wasn't checked against measurement; in our tests larger cells changed it by up to 0.52 eV, and may change it by more where the two atoms aren't neighbours or leave their sites."}, "notes": ["Two nearby atoms of unlike elements, from among Fe and Ga, were exchanged in a ferromagnetic supercell of 72 atoms that repeats every 10.4 Å, and all atoms were relaxed in the fixed cell.", "An element's sites are numbered in the order in which the structure lists them.", "The remaining notes are on the crystal's structure and ground state.", "r²SCAN puts the magnetic metals Cr, Fe and Co too low in energy beside many of their compounds, so one that has been made can seem unstable, most of all where that element is among its competing phases.", "r²SCAN can give a metal moments that are too large, or that the real one lacks, and can choose the wrong order."], "structure": {"cell": {"a": 3.978, "b": 11.902, "c": 3.063}, "sites": [["Fe", "2a", 0, 0, 0], ["Fe", "4i", 0, 0.329, 0], ["Fe", "4j", 0, 0.1637, 0.5], ["Ga", "2c", 0.5, 0, 0.5]], "relaxed_in": "r²SCAN", "starting_structure": "a calculated one from the Alexandria database"}, "values": {"energy_to_exchange_two_nearby_atoms_eV": -0.06}, "ground_state": {"method": "r²SCAN", "program": "dft", "energy_above_hull_meV_per_atom": 23, "magnetic_order": "ferromagnetic"}, "notes_on_the_results": {"notes": ["The cheapest pair is Fe2–Ga (2.55 Å), whose exchange takes −0.06 eV. Since that is below zero, the crystal is lower with some atoms exchanged than in this order.", "The mean distance to the atoms that were nearest to each site goes from 2.56 to 2.58 Å with Ga on Fe2's site (9 Fe and 1 Ga, which end at 2.49 to 2.72 Å) and from 2.61 to 2.61 Å with Fe on Ga's site (11 Fe and 1 Ga, which end at 2.46 to 2.85 Å).", "The exchanged atoms' moments: Fe +2.7 μB, against +2.8 on its own site. Each is counted in a sphere whose size follows the atom's shortest bond, so part of a change can come from that. It changes the crystal's net moment by −0.80 μB.", "A learned potential (PET-OMat) gave DFT its first guesses, and found no other low minimum by pushing the atoms around this pair, leaving aside any in which it goes back. Also relaxed: Fe3–Ga (2.78 Å), 0.05 eV higher; Fe1–Ga (2.51 Å), 0.37 eV higher. Part of that comparison is only on the relaxation's coarser k-points.", "The remaining notes are on the crystal's structure and ground state.", "The crystal lies 23 meV per atom above another structure of this formula, one built by analogy with a form of Fe₄GaAl, in space group C2/m."]}, "run_times": {"this_property": ["The learned potential PET-OMat, relaxations of a supercell with an antisite pair (72 atoms, 3 defect positions): 35 s on 16 vCPUs (AMD EPYC).", "r²SCAN relaxation in a fixed cell, 4 runs (72 atoms, 3×3×3 k-mesh, spin-polarised, 4 steps): 2.3 to 3.3 min each on 16 vCPUs (AMD EPYC), summing to 11 min.", "r²SCAN single point, 5 runs (72 atoms, spin-polarised): from 2.9 min (3×3×3 k-mesh) to 11 min (192 k-points) on 16 vCPUs (AMD EPYC), summing to 30 min.", "r²SCAN single point, 2 runs (6 atoms, spin-polarised): 6 s (324 k-points) and 32 s (2,304 k-points) on 4 vCPUs.", "Together these used 11 vCPU-hours.", "Its runs, timed or not, include those on the perfect crystal."]}}